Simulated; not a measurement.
{"formula": "ZnSiAs2", "space_group": "I-42d", "property": "vacancy", "of": {"defect": "Si vacancy", "ends_as": "As on Si's site beside a vacancy of As", "charge": 0}, "method": {"name": "r²SCAN supercell, relaxed in a fixed cell", "program": "dft", "known_error": "In 25 pure metals the vacancy's energy was 0.3 eV from the measured one on average and up to 1.1 eV off, and five vacancies other than O's in compounds with a gap were 0.2 to 1.1 eV too low; no alloy or metallic compound was checked, and of magnetic compounds only two oxides, whose O vacancies were 0.3 and 0.9 eV too high."}, "notes": ["It is in a supercell of 64 atoms that repeats every 11.2 Å.", "In the compound the chemical potential of Si is at most its element's, and wherever it is lower, the vacancy costs less by as much.", "Only the neutral defect was calculated, though in a crystal with a gap a charged one may cost less.", "The remaining notes are on the crystal's structure and ground state.", "The gap in r²SCAN is typically 20 to 30% too narrow, by our tests."], "values": {"formation_energy_with_its_atom_put_in_its_element_eV": 2.73, "the_same_with_no_atom_moved_eV": 3.83, "element_as": "Si (space group Fd-3m)", "change_of_net_moment_muB": 0.0}, "structure": {"cell": {"a": 5.606, "c": 10.926}, "sites": [["Zn", "4a", 0, 0, 0], ["Si", "4b", 0, 0, 0.5], ["As", "8d", 0.2628, 0.25, 0.125]], "relaxed_in": "r²SCAN", "starting_structure": "a calculated one from the Materials Project"}, "ground_state": {"method": "r²SCAN", "program": "dft", "energy_above_hull_meV_per_atom": 0, "magnetic_order": "none"}, "notes_on_the_results": {"notes": ["Relaxing moves the nearest atoms: 4 As by between 2.10 Å inwards and 0.07 Å outwards. One As atom moves into the empty site and leaves its own, so the defect is an antisite beside a vacancy of As. The distances that shorten by 0.4 Å or more, to under 3.6 Å, are 3 As–As from 3.86 to 2.47 Å.", "The crystal's gap in r²SCAN is 1.43 eV, and the vacancy leaves no level deep in it, and no free electrons or holes.", "A learned potential (PET-OMat) gave DFT its first guess, and found no other low minimum by pushing the atoms around this vacancy. Five further starting structures for DFT had a new bond or two between the vacancy's anions, or one anion moved into the empty site. One of the second kind gave the lowest form. Such a search can miss a still lower form. Also relaxed: the same site from a starting structure with bonded anions, 0.89 eV higher (its largest move is As's 0.55 Å and its shortest new contact is As–As at 2.78 Å); the same site from its first guess, 0.91 eV higher (its largest move is As's 0.34 Å and its shortest new contact is As–As at 3.19 Å). Part of that comparison is only on the relaxation's coarser k-points."]}, "run_times": {"this_property": ["The learned potential PET-OMat, relaxations of a supercell with a vacancy (63 atoms, 1 defect position): 31 s on 16 vCPUs (Intel Xeon).", "r²SCAN relaxation in a fixed cell, 8 runs (9 k-points): from 43 s (63 atoms, 7 steps) to 3.1 min (63 atoms, 15 steps) on 16 vCPUs, summing to 11 min.", "r²SCAN single point, 14 runs (63 atoms): from 31 s (9 k-points) to 2.6 min (9 k-points, spin-polarised) on 16 vCPUs (AMD EPYC), summing to 16 min.", "r²SCAN single point, 7 runs: from 6 s (8 atoms, 72 k-points) to 24 min (63 atoms, 9 k-points, spin-polarised) on 4 vCPUs (Intel Xeon), summing to 47 min.", "Together these used 10 vCPU-hours.", "Its runs, timed or not, include those on the perfect crystal, but not any shared ones behind its element's energy."]}}